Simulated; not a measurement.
{"formula": "Ca2Ga3Sn", "space_group": "Cm", "property": "relaxed structure and formation energy", "method": {"name": "r²SCAN", "program": "dft", "known_error": "On alloys and other crystals with few anions or none in our tests, it missed measured formation enthalpies by 0.05 eV per atom and volumes by 1.5% on average. Its competing phases and elements may have used any of our builds. Put on one zero, their energies agreed within 0.13 meV per atom in nine of ten, but about one magnetic run in fifty ended in another state."}, "notes": ["A learned potential took the relaxation's first steps, and DFT finished it. No distortion of lower symmetry was looked for, except any that an order of spins or orbitals brings, so the crystal may be unstable against one.", "The values with spin–orbit coupling rest on a further run, with no atom moved. All the others leave it out.", "The hull is built from a list of measured and predicted phases of these elements, in the same method. Most of those were relaxed by a learned potential and then loosely by DFT, which in a few left the potential's cell as it was.", "The states at the Fermi level are averaged over about 0.1 eV.", "A label such as Ca1 counts that element's sites, in the structure's order.", "The formation energy is relative to fcc Ca, α-Ga and grey Sn.", "Our list of phases has no other structure of this formula, so none was compared.", "r²SCAN puts grey tin, the reference for Sn, about 0.1 eV per atom too far below white tin, the metal (against the real difference in Mehl et al., arXiv:2010.07168). So a metal's formation energy can be about 0.1 eV too high for each Sn atom, as our fit to measured intermetallics also finds, with a wide scatter. That changes its energy above the hull only where elemental Sn is a competing phase."], "values": {"formation_energy_eV_per_atom": -0.524, "energy_above_hull_meV_per_atom": 74, "cohesive_energy_eV_per_atom": 3.18, "band_gap_eV": 0.0, "states_at_fermi_level_per_eV_per_atom": 0.36, "unenhanced_sommerfeld_coefficient_mJ_per_K2_per_mol_of_atoms": 0.86, "density_g_per_cm3": 4.94, "volume_Å3_per_atom": 22.88, "magnetic_order": "none", "formation_energy_with_spin_orbit_eV_per_atom": -0.525, "band_gap_with_spin_orbit_eV": 0.0, "states_at_fermi_level_with_spin_orbit_per_eV_per_atom": 0.37, "dimensions_of_bonding": 3, "is_polar": true, "nearest_neighbours_Å": {"Ga–Ga": 2.63, "Ga–Sn": 2.79, "Ca–Ga": 3.09, "Ca–Sn": 3.22}, "neighbours": {"Ca1": "3 Sn (1 at 3.22 and 2 at 3.24 Å), 9 Ga at 3.23 to 3.79 Å and 4 Ca (1 at 3.77, 1 at 3.78 and 2 at 3.92 Å)", "Ca2": "9 Ga at 3.09 to 3.65 Å, 3 Sn (2 at 3.28 and 1 at 3.65 Å) and 4 Ca (1 at 3.77, 1 at 3.78 and 2 at 3.92 Å)", "Ga1": "3 Ga (2 at 2.63 and 1 at 2.67 Å), 1 Sn at 2.98 Å and 6 Ca at 3.22 to 3.55 Å", "Ga2": "2 Ga at 2.67 and 2.69 Å, 2 Sn at 2.79 Å and 5 Ca (2 at 3.09, 2 at 3.27 and 1 at 3.46 Å)", "Ga3": "3 Ga (2 at 2.63 and 1 at 2.69 Å), 1 Sn at 2.85 Å and 6 Ca at 3.23 to 3.65 Å", "Sn": "4 Ga (2 at 2.79, 1 at 2.85 and 1 at 2.98 Å) and 6 Ca at 3.22 to 3.65 Å"}, "lowest_mixture_of_other_formulas": [{"formula": "CaGa2", "space_group": "P6_3/mmc", "share_of_atoms": 0.5, "formation_energy_eV_per_atom": -0.601, "structure_is_from": "the Materials Project"}, {"formula": "CaGaSn", "space_group": "P6_3/mmc", "share_of_atoms": 0.5, "formation_energy_eV_per_atom": -0.595, "structure_is_from": "the Materials Project"}], "energy_above_that_mixture_meV_per_atom": 74}, "structure": {"cell": {"a": 11.203, "b": 4.461, "c": 7.269, "beta": 130.9}, "sites": [["Ca", "2a", 0, 0, 0], ["Ca", "2a", 0.1193, 0, 0.621], ["Ga", "2a", 0.3877, 0, 0.2057], ["Ga", "2a", 0.4208, 0, 0.6039], ["Ga", "2a", 0.7227, 0, 0.0247], ["Sn", "2a", 0.7226, 0, 0.4172]], "relaxed_in": "r²SCAN", "before_relaxation": {"source": "a calculated one from the Alexandria database", "space_group": "Cm", "cell": {"a": 11.196, "b": 4.527, "c": 7.3, "beta": 130.53}, "sites": [["Ca", "2a", 0, 0, 0], ["Ca", "2a", 0.1181, 0, 0.6207], ["Ga", "2a", 0.3873, 0, 0.2088], ["Ga", "2a", 0.4187, 0, 0.6115], ["Ga", "2a", 0.7239, 0, 0.0208], ["Sn", "2a", 0.7209, 0, 0.4144]]}}, "notes_on_the_results": {"notes": ["No lower state came from starting with parallel or opposed spins."]}, "run_times": {"relaxation_and_ground_state": ["The learned potential PET-MAD, first guess at the structure, which DFT may not use (6 atoms): 14 s on 4 vCPUs (AMD EPYC).", "r²SCAN single point, 7 runs (6 atoms): from 12 s (240 k-points, light settings) to 23 s (672 k-points) on 4 vCPUs, summing to 2.2 min.", "r²SCAN single point, 4 runs (12 atoms, spin-polarised, light settings): from 10 s (120 k-points) to 15 s (128 k-points) on 16 vCPUs (AMD EPYC), summing to 52 s.", "r²SCAN relaxation, 2 runs (6 atoms): 13 s (288 k-points, 6 steps) and 26 s (672 k-points, 5 steps) on 16 vCPUs (AMD EPYC).", "r²SCAN single point with band energies (6 atoms, 360 k-points, bands at 429 k-points): 18 s on 16 vCPUs (AMD EPYC).", "r²SCAN single point with density of states (6 atoms, 144 k-points, 1,152-point k-mesh for the density of states): 12 s on 16 vCPUs (AMD EPYC).", "r²SCAN+SOC single point with density of states (6 atoms, 144 k-points, 1,152-point k-mesh for the density of states): 41 s on 16 vCPUs (AMD EPYC).", "Together these used 53 vCPU-minutes."]}}